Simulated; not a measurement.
{"formula": "LaSc3(BO3)4", "space_group": "C2/c", "property": "Bader charges", "method": {"name": "r²SCAN, with Bader's analysis of the density", "program": "our DFT code", "known_error": "In our tests on over 100 crystals, our DFT code's and VASP's mean charges of an element differed by 0.01 e in the median, and by about 0.3 e at most, in perchlorates, where our DFT code's match a calculation with all the electrons."}, "notes": ["A Bader charge is not an oxidation state: in a salt it's usually smaller, and in an alloy it also counts how the atoms share the space.", "Our own script averages the atoms' charges, and gives any maximum of the density on a bond between two like atoms of a non-metal or metalloid to those atoms.", "The remaining notes are on the crystal's structure and ground state.", "The gap in r²SCAN is typically 20 to 30% too narrow, by our tests."], "structure": {"cell": {"a": 7.732, "b": 9.886, "c": 12.071, "beta": 105.32}, "sites": [["La", "4e", 0, 0.0372, 0.25], ["Sc", "4e", 0, 0.575, 0.25], ["Sc", "8f", 0.0487, 0.2509, 0.5258], ["B", "8f", 0.2014, 0.3056, 0.2258], ["B", "8f", 0.246, 0.025, 0.0002], ["O", "8f", 0.0684, 0.24, 0.1468], ["O", "8f", 0.0994, 0.0922, 0.9334], ["O", "8f", 0.11, 0.4063, 0.9313], ["O", "8f", 0.1634, 0.2717, 0.7061], ["O", "8f", 0.2025, 0.4428, 0.2417], ["O", "8f", 0.245, 0.1145, 0.4935]], "relaxed_in": "r²SCAN", "starting_structure": "a measured one from the Crystallography Open Database"}, "values": {"mean_charges_e": {"La": 2.27, "Sc": 2.18, "B": 2.42, "O": -1.54}, "mean_basin_volumes_Å3": {"La": 18.4, "Sc": 8.4, "B": 1.5, "O": 14.4}}, "ground_state": {"method": "r²SCAN", "program": "our DFT code", "energy_above_hull_meV_per_atom": 0, "magnetic_order": "none"}, "notes_on_the_results": {"notes": ["The remaining notes are on the crystal's structure and ground state.", "The crystal's relaxation began in space group Cc with 40 atoms in the primitive cell, and ended within 0.03 Å of the higher symmetry of space group C2/c."]}, "run_times": {"this_property": ["Our DFT code, r²SCAN single point with Bader charges (40 atoms, 96 k-points): 30 s on 16 vCPUs (AMD EPYC)."]}}